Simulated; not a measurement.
{"formula": "Y3Te2S", "space_group": "C2/m", "property": "optical response and colour of a metal", "method": {"name": "r²SCAN+rVV10", "program": "dft", "known_error": "In our tests on 21 metals, its reflectance near 633 nm missed the measured one by 4 percentage points in the median, but by 19 to 28 in copper, TiN and AuAl₂, and in an earlier test by 38 in VN."}, "notes": ["The spectrum is that of independent particles, without local fields or spin–orbit coupling. The free electrons' damping isn't calculated, but taken as 0.1 eV. The transitions between bands are smeared by 0.1 eV, and their lifetimes, which would smooth peaks and dips, are left out.", "A reflectance is a flat surface's at normal incidence, and the colour is that of its mirror reflection in daylight. They and ε are means over polarisations. The film is free-standing and has that mean ε, and the sunlight is AM1.5G. The sphere is far smaller than the wavelength, and a value for a range is a mean over photon energy. The dip is the lowest clear local minimum from 390 to 750 nm, and its place is only rough.", "The lowest plasmon is taken as the first energy at which ε₁ rises through zero with an ε₂ under 2, or under 5 if that zero is sharp. The strongest peak of energy loss can lie far higher. Over 8 eV ε₁ often grazes zero, so the plasmon can be many eV wide, and another zero could have counted. Its energy hasn't been tested against measurement."], "values": {"unscreened_plasma_energy_of_free_electrons_eV": 2.74, "least_unscreened_plasma_energy_over_polarisations_eV": 1.58, "polarisation_of_plasmon_and_onset": "in the direction in which the crystal conducts best", "lowest_plasmon_eV": 16.44, "interband_onset_eV": null, "reflectance_percent": {"450 nm": 21, "550 nm": 35, "633 nm": 49, "650 nm": 52}, "permittivity_at_633_nm": {"ε1": -3.2, "ε2": 8.3}, "dip_in_reflectance": {"wavelength_nm": 410, "reflectance_percent": 18}, "interband_ε2": {"0.5 eV": 43, "0.75 eV": 26, "1 eV": 20, "1.25 eV": 14, "1.5 eV": 17, "2 eV": 7.8, "3 eV": 3.5, "5 eV": 7.2}, "plasmonic_quality_−ε1/ε2_at_633_nm": 0.38, "colour_CIELAB": {"L*": 67, "a*": 7, "b*": 22, "C*": 23}, "sunlight_absorbed_by_an_opaque_piece_percent": 51, "daylight_through_a_10_nm_film_percent": 55, "width_of_hyperbolic_range_eV": 0.19, "absorption_of_a_small_sphere_in_water_um2_per_um3": {"400 to 700 nm": 27, "700 to 1350 nm": 8.3}, "mean_interband_ε2_from_800_to_2500_nm": 22}, "structure": {"cell": {"a": 7.224, "b": 12.529, "c": 7.35, "beta": 109.15}, "sites": [["Y", "4i", 0.2079, 0, 0.7077], ["Y", "8j", 0.2472, 0.1801, 0.2843], ["Te", "2a", 0, 0, 0], ["Te", "2d", 0, 0.5, 0.5], ["Te", "4g", 0, 0.3424, 0], ["S", "4h", 0, 0.1684, 0.5]], "relaxed_in": "r²SCAN+rVV10", "starting_structure": "a calculated one from the Alexandria database"}, "ground_state": {"method": "r²SCAN+rVV10", "program": "dft", "energy_above_hull_meV_per_atom": 52, "magnetic_order": "none"}, "notes_on_the_results": {"notes": ["The free electrons' plasma energy is 2.74 eV (3.3 along a, 3.0 along b and 1.6 perpendicular to the ab plane). The plasmon is given for light polarised in the direction in which the crystal conducts best. That polarisation's ε₁ first rises through zero at 2.29 eV, but with an ε₂ of 3.9 that is too damped to count as a plasmon. With such a loss a zero counts only if its width is under a fifth of its energy, and this one's width is 1.09 eV. The lowest zero that is sharp, or has little loss, is the plasmon at 16.44 eV.", "Up to 8 eV, the mean ε₂ of the transitions between bands has a local peak of 8.0 at 5.9 eV. For light polarised in the direction in which the crystal conducts best, the ε₂ of the transitions between bands is already over 1 at 0.3 eV, the lowest energy that is looked at, so no onset is given. A clear window, in which it stays under 1 just above the plasmon, is looked for only where the plasmon lies under 5 eV.", "At 633 nm, by axis, ε is −4.5 + 13i at 12° from c, −2.5 + 5.2i along b and −2.5 + 6.9i at 31° from a. Depending on the polarisation, the reflectance runs from 45 to 55%, a contrast of 10 points.", "Between 0.5 and 5 eV, a small sphere of it in water absorbs with its most prominent peak at 2.06 eV, where its cross-section for each volume is 33 μm² per μm³ and ε is −1.7 + 4.6i for the polarisation that absorbs most. The sphere's plasmon needs ε₁ near −3.5 and a small ε₂.", "From 1.12 eV to 1.31 eV the crystal is hyperbolic: ε₁ is negative for one polarisation and positive for another, and in both larger in size than ε₂. The loss matters least at 1.20 eV, where ε is −15 + 14i along b and 26 + 15i perpendicular to the ab plane. Its lower end is set by the negative ε₁, and just beyond it ε is −18 + 19i along b. Its upper end is set by the negative ε₁, and just beyond it ε is −11 + 11i along b."]}, "run_times": {"this_property": ["r²SCAN+rVV10 single point with independent-particle optics (12 atoms, 192 k-points, 189 bands, k·p interpolation between the k-points): 70 s on 16 vCPUs (AMD EPYC)."]}}